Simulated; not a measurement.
{"formula": "LiSrBO3", "space_group": "P2_1/c", "property": "an insulator's quasiparticle gap, as photoemission measures it", "method": {"name": "a repeat of G₀W₀, starting from the crystal as relaxed in r²SCAN", "program": "VASP 6.6.1", "settings": {"start": "r²SCAN"}, "as_run": ["G₀W₀ was repeated only on a coarser k-mesh and with the smaller bases, with no estimate of the repeat's own error. The corrections for finer meshes and for the largest basis are our DFT code's in both results, and are unchecked."], "by_quantity": ["band gap, least direct gap: G₀W₀ from r²SCAN"], "the_first_calculation_in_general": "One step of many-body perturbation theory corrects a starting functional's band edges for screened exchange and correlation. Excitons, phonons and spin–orbit coupling, which usually lower absorption edges, are left out. Started from r²SCAN it averaged 0.1 eV above 24 simple solids' measured gaps, and started from HSE06 0.3, scattering by 0.2. From r²SCAN, shallow filled d levels left gaps too narrow, by 1.4 eV in CuCl and 0.5 in ZnO, probably partly because our basis is incomplete. Our DFT code calculates the quasiparticle levels. Our own scripts extrapolate them in plane waves and k-points, interpolate the corrections onto the crystal's denser bands, and for heavy atoms may estimate spin–orbit coupling from its effect in r²SCAN."}, "caution": "Some of these results are doubtful; see the notes after them.", "structure": {"cell": {"a": 6.478, "b": 6.699, "c": 7.682, "beta": 122.64}, "sites": [["Li", "4e", 0.0915, 0.0918, 0.1937], ["Sr", "4e", 0.3347, 0.6238, 0.135], ["B", "4e", 0.2359, 0.135, 0.9256], ["O", "4e", 0.0582, 0.1123, 0.7168], ["O", "4e", 0.2574, 0.5098, 0.5621], ["O", "4e", 0.3851, 0.1997, 0.4924]], "relaxed_in": "r²SCAN", "starting_structure": "a measured one from the Crystallography Open Database"}, "values": {"band_gap_by_G₀W₀_from_r²SCAN_in_eV": 7.52, "least_direct_gap_by_G₀W₀_from_r²SCAN_in_eV": 7.78, "excess_of_the_least_direct_gap_over_the_band_gap_by_G₀W₀_from_r²SCAN_in_eV": 0.27}, "notes_on_the_results": {"notes": ["VASP repeated G₀W₀ from r²SCAN on the ground state's structure, with its own PAW files, on 2 k-points. A band edge lies off that mesh, so the two codes are taken to differ there as they do on it. VASP also repeated the runs that extrapolate the basis, up to a cutoff of 165 eV in the screening, on a coarse mesh. The corrections for finer meshes and higher cutoffs are our DFT code's.", "Band gap by G₀W₀: 7.52 eV with VASP's runs in place of those of our DFT code, against 7.53 from our DFT code alone. The least direct gap is 7.78 eV, against 7.80.", "G₀W₀ was repeated only on a coarser k-mesh and with the smaller bases, with no estimate of the repeat's own error. The corrections for finer meshes and for the largest basis are our DFT code's in both results, and are unchecked."]}, "run_times": {"this_calculation": ["VASP, G₀W₀@r²SCAN quasiparticle energies with their ground state, 2 runs (24 atoms, 2 k-points): 3.6 min (752 bands, 105 eV screening cutoff) and 5.8 min (704 bands, 100 eV screening cutoff) on 16 vCPUs (Intel Xeon).", "VASP, G₀W₀@r²SCAN quasiparticle energies with their ground state (24 atoms, 2 k-points, 1,440 bands, 165 eV screening cutoff): 6.9 min on 60 vCPUs (Intel Xeon).", "Together these used 9.4 vCPU-hours."]}}